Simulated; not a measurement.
{"formula": "Na2S", "space_group": "Pnma", "property": "elastic stiffness", "method": {"name": "r²SCAN, from the stresses under strains of about 1% with the atoms relaxed, at 0 K", "program": "dft", "known_error": "In our tests of r²SCAN on semiconductors and insulators without moments, the bulk modulus was typically 6% from the measured one (167 crystals), and the shear modulus 4%, mostly too high (57)."}, "notes": ["The constants are the independent ones, in Voigt's notation, with x along a and y in the plane of a and b.", "The first three moduli are a polycrystal's, as Hill's means of Reuss's and Voigt's bounds, and they give the sound speeds and the Debye temperature. The hydrostatic bulk modulus is a single crystal's, in the limit of zero pressure. The minimum conductivity is Cahill's estimate of what vibrations alone would carry in the same solid fully disordered, at high temperature, and isn't the crystal's.", "An elastically stable crystal can still have unstable vibrations.", "The remaining notes are on the crystal's structure and ground state.", "A real form can lie above another if it is made at high pressure or temperature. DFT can also misrank two forms, as r²SCAN puts rutile above anatase, and hcp Co above bcc.", "The gap in r²SCAN is typically 20 to 30% too narrow, by our tests."], "caution": "Some of these results are doubtful; see the notes after them.", "structure": {"cell": {"a": 7.097, "b": 4.29, "c": 8.327}, "sites": [["Na", "4c", 0.0233, 0.25, 0.1688], ["Na", "4c", 0.1454, 0.25, 0.5723], ["S", "4c", 0.2536, 0.25, 0.8868]], "relaxed_in": "r²SCAN", "starting_structure": "a calculated one from the Materials Project"}, "values": {"bulk_modulus_GPa": 31.1, "shear_modulus_GPa": 14.4, "young_modulus_GPa": 37.5, "poisson_ratio": 0.3, "elastically_stable": true, "elastic_constants_GPa": {"C11": 54.8, "C12": 14.6, "C13": 17.6, "C22": 56.2, "C23": 21.1, "C33": 63.6, "C44": 5.0, "C55": 19.6, "C66": 18.0}, "density_g_per_cm3": 2.04, "hydrostatic_bulk_modulus_GPa": 30.9, "bulk_modulus_bounds_GPa": [30.9, 31.2], "shear_modulus_bounds_GPa": [12.2, 16.6], "universal_anisotropy_index": 1.8, "bulk_over_shear_modulus": 2.15, "young_moduli_along_x_y_z_GPa": [48.4, 47.7, 52.8], "linear_compressibilities_along_x_y_z_per_TPa": [12.5, 11.4, 8.5], "longitudinal_sound_speed_km_per_s": 4.96, "transverse_sound_speed_km_per_s": 2.66, "mean_sound_speed_km_per_s": 2.97, "debye_temperature_K": 319, "minimum_lattice_thermal_conductivity_W_per_m_K": 0.75}, "measured": ["Measured on Na2S (antifluorite, Fm-3m): bulk modulus 49.4 GPa.", "Measured on Na2S (antifluorite, Fm-3m): bulk modulus 49.4 GPa (isothermal, literature value used as model input).", "Measured on Na2S (Fm-3m): density 1.856 g/cm³ (293 K)."], "ground_state": {"method": "r²SCAN", "program": "dft", "energy_above_hull_meV_per_atom": 35, "magnetic_order": "none"}, "notes_on_the_results": {"notes": ["The crystal is so anisotropic that its polycrystal's shear modulus, and what follows from that, is only a rough guide.", "The remaining notes are on the crystal's structure and ground state.", "The crystal lies 35 meV per atom above another structure of this formula, a measured one (COD 4344366) in space group Fm-3m."]}, "run_times": {"this_property": ["r²SCAN relaxation in a fixed cell for the elastic constants, 2 runs (12 atoms, 72 k-points, 4 steps): 10 s each on 16 vCPUs (AMD EPYC).", "r²SCAN relaxation in a fixed cell for the elastic constants, 5 runs (12 atoms, 72 k-points): from 5 s (1 step) to 22 s (3 steps) on 4 vCPUs (AMD EPYC), summing to 70 s.", "Together these used 10 vCPU-minutes."]}}